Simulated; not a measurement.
{"formula": "Y2CoPdAl4", "space_group": "Amm2", "property": "orbital make-up of the electronic states", "method": {"name": "r²SCAN, with Löwdin's projections of the states", "program": "our DFT code", "known_error": "In our tests on 61 crystals, our DFT code and VASP agreed within 0.05 eV on a centre and 1 point on a share nine times in ten, but another choice of orbitals often changes a share by 10 to 60% of itself, and typically moves a centre by 0.1 eV, or by 0.3 for an early metal's d and 0.7 for a metal's p."}, "notes": ["Our DFT code projects the states on free atoms' orbitals, made orthogonal by Löwdin's method, and our own script averages over energy, so counts and shares are approximate.", "A shell's centre is the mean energy of the middle 80% of its filled states, over all its element's atoms, and its marks are the means around their 10% and 90% points. Its count includes its share of the bonds, so a formally empty shell has one too.", "Energies are from the Fermi level, and states are counted down to −12 eV, or −17 for Y 4d and Al 3p. A shell may have gaps between its marks, so its centre is a mean and needn't be a level. Weight in a distant band can pull a mark far out, and the centre too.", "Densities of states are of both spins, and are converged to about 5%, except beside narrow peaks and in dips. Those at the Fermi level are averaged over about 0.1 eV, so beside a steep edge they take in its tail.", "The rest of the states lies in shells that aren't named, such as most elements' outer s, or in no orbital, as between the atoms. Most metals' empty p shells aren't projected on, so their neighbours' counts and shares take in part of that weight.", "The d shell of Y is wide enough to take in part of the neighbours' states, so its weight in the filled states and at the Fermi level can be too high.", "The remaining notes are on the crystal's structure and ground state.", "r²SCAN puts the magnetic metals Cr, Fe and Co too low in energy beside many of their compounds, so one that has been made can seem unstable, most of all where that element is among its competing phases."], "values": {"filled_shells": {"Y 4d": {"electrons_per_atom": 2.1, "centre_eV": -2.16, "lower_mark_eV": -5.7, "upper_mark_eV": -0.2}, "Co 3d": {"electrons_per_atom": 8.0, "centre_eV": -1.38, "lower_mark_eV": -2.6, "upper_mark_eV": -0.5}, "Pd 4d": {"electrons_per_atom": 9.3, "centre_eV": -4.14, "lower_mark_eV": -5.4, "upper_mark_eV": -2.6}, "Al 3p": {"electrons_per_atom": 2.3, "centre_eV": -2.75, "lower_mark_eV": -6.3, "upper_mark_eV": -0.5}}, "states_at_the_fermi_level_per_eV_per_atom": 0.61, "mean_states_per_eV_per_atom_in_ranges_from_the_fermi_level": {"−1.5 to 0 eV": 0.87, "−0.3 to 0 eV": 0.69, "0 to 0.3 eV": 0.48, "0 to 1.5 eV": 0.42}, "shares_at_the_fermi_level_percent": {"Y 4d": 35, "Al 3p": 33, "Co 3d": 19, "Pd 4d": 3, "the rest": 10}, "states_at_the_fermi_level_per_eV_per_atom_of_its_element": {"Y 4d": 0.84, "Co 3d": 0.92, "Pd 4d": 0.14, "Al 3p": 0.4}}, "structure": {"cell": {"a": 7.005, "b": 4.105, "c": 10.279}, "sites": [["Y", "2a", 0, 0, 0], ["Y", "2b", 0.5, 0, 0.1206], ["Co", "2a", 0, 0, 0.2715], ["Pd", "2b", 0.5, 0, 0.8425], ["Al", "4c", 0.1856, 0, 0.7174], ["Al", "4c", 0.2938, 0, 0.398]], "relaxed_in": "r²SCAN", "starting_structure": "a calculated one from the Open Quantum Materials Database"}, "ground_state": {"method": "r²SCAN", "program": "our DFT code", "energy_above_hull_meV_per_atom": 46, "magnetic_order": "none"}, "notes_on_the_results": {"notes": ["Within 1.5 eV of the Fermi level the density of states, per eV and atom and averaged over about 0.1 eV, is highest (1.22) at −1.15 eV. It stays above half of that from −1.93 to −0.03 eV, which reaches beyond those 1.5 eV. Within 1.5 eV of the Fermi level it is lowest (0.24) at +0.75 eV."]}, "run_times": {"this_property": ["Our DFT code, r²SCAN single point with density of states (8 atoms, 405 k-points, 2,890-point k-mesh for the density of states): 34 s on 16 vCPUs (AMD EPYC)."]}}